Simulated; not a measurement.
{"material": "amorphous La₂Hf₂O₇", "defect": "interstitial Cu", "method": "These results are calculated by density functional theory, in the hybrid HSE06 unless a key names another functional. The film is modelled by 6 periodic cells, with no surface, which were chosen from 8 for a low energy and a wide gap. First the learned potential PET-MAD-S 1.6 quenched them from the melt at about 80 K/ps, with springs to keep hot anions from pairing. r²SCAN then aged each by keeping whichever of over 100 local disturbances lowered it, and r²SCAN+rVV10 relaxed it to zero stress. Plain r²SCAN then relaxed its atoms once more. Each site is a random hollow of a cell. The film only relaxes about the defect, and isn't melted or annealed with it, so an impurity that was there during growth may be bonded otherwise. The search can move the defect by a bond or more, and to another place at each charge. Our plane-wave PAW DFT code relaxed each charge at fixed volume and spin, first in r²SCAN (500 eV) from distorted starts and from the neighbouring charges' structures, and then in HSE06 (450 eV) from the best of those, at Γ. Spin–orbit coupling and zero-point motion are left out. Charged cells have Kumagai and Oba's correction, and vertical levels that of Gake et al., both in our own code, with the film's dielectric constants from perturbation theory in r²SCAN, at Γ in one to three of its cells.", "known_error": "In our tests, mostly on vacancies, H and main-group guests in oxides and nitrides, a site's thermodynamic level in HSE06 moved by 0.05 eV in VASP at the same structures (root mean square), by 0.2 in a cell four times as large, and by 0.2 with 60% more starts, which moved a mean of six sites by 0.1. Most hardly moved, and a few by 1 eV or more. Those starts moved HSE06's vertical levels by 0.4 eV, and formation energies in both HSE06 and r²SCAN by 0.2, apart from two sites in Si₃N₄. Where we compared them, HSE06's gaps of such cells lay from about 1.5 eV under measured ones (SiO₂ and AlN) to about 1 over (Nb₂O₅), so whether a level near an edge is in a real film's gap isn't settled.", "check_against_measurements": "In HSE06, eleven vertical levels in amorphous oxides were 0.9 eV from measured absorption, photoemission and detrapping energies (root mean square), which misses our bar of 0.6, though an absorption also has the attraction that these leave out. The error in a change was 1.2 eV, against 2.1 for predicting none. HSE06's thermodynamic levels in two silicate glasses failed against redox potentials in melts: under 80% of pairs were in order, and changes were worse than predicting none. A melt compensates each charge and these cells don't, and the errors follow the defect's charge, by about 1 eV for each unit.", "definitions": "A level is the Fermi level at which two relaxed charges are equal in energy, whatever barrier lies between them. A vertical level keeps the atoms of its first charge, and has no attraction between electron and hole. Each method's edges are its own highest filled and lowest empty levels of the same cell with nothing added. They can be tail states, and they and the film's own traps can lie on the miscoordinated atoms that a fast quench leaves. U is the level at which a charge gains an electron less that at which it loses one. It is given only at sites where every carrier is on or beside the defect, and the spin on the Cu changes in both steps with no bond between anions made or broken, so its mean needn't be the difference of the mean levels. A carrier counts as spread if under about half of it lies in a sphere of 15 atoms' volume. So small a cell can't hold a shallow, hydrogen-like state. A state with no unpaired electron is spin-restricted. Each method has its own state of each charge, which is the lowest that it found, except that one with a spread carrier has to be 0.7 eV lower to count, and one with a carrier trapped elsewhere 0.5 eV. Charges that weren't tried can be lower, as the film itself can trap further carriers. A bond is any contact within 0.45 Å of the covalent radii's sum that no third atom bridges at over 80°. Formation energies have the Fermi level at the method's own valence edge, and exchange atoms with fcc Cu. They leave out what the glass itself gained, where undoing the defect shows a gain. If the Cu held all the change, its formal valence would be the charge. An atom's spin or share is that in its Voronoi cell.", "charges_tried": ["+3", "+2", "+1", "0", "−1"], "site": "5 of 6", "place_angstrom": [6.86, 0.04, 7.5], "the_host_cells_atoms_by_number_of_bonds_in_r2scan": {"Hf": {"5": 2, "6": 14, "7": 4}, "La": {"5": 2, "6": 7, "7": 5, "8": 5, "9": 1}, "O": {"3": 24, "4": 44, "5": 2}}, "structure_before_relaxing_made_from_the_r2scan_host": {"lattice_angstrom": [[11.899, -0.365, -0.231], [-0.368, 11.691, 0.046], [-0.236, 0.042, 11.936]], "positions_angstrom": {"Hf1": [4.36, 4.83, 10.42], "Hf2": [-0.36, 4.42, 7.81], "Hf3": [10.73, 1.44, 4.86], "Hf4": [8.72, 1.17, 11.61], "Hf5": [6.65, 6.74, 0.29], "Hf6": [11.74, 10.72, 6.38], "Hf7": [5.4, 2.03, 7.09], "Hf8": [2.79, 7.73, 11.57], "Hf9": [5.61, 8.45, 5.95], "Hf10": [6.0, 10.25, 0.56], "Hf11": [6.5, 5.55, 7.18], "Hf12": [2.76, 11.02, 0.64], "Hf13": [8.7, 8.66, 7.18], "Hf14": [7.12, 3.21, 9.58], "Hf15": [0.74, 11.74, 2.92], "Hf16": [0.23, 8.79, 0.29], "Hf17": [10.09, 6.16, 1.78], "Hf18": [4.62, 1.49, 10.52], "Hf19": [5.5, 7.94, 9.35], "Hf20": [1.85, 5.92, 2.36], "La21": [-0.14, 8.06, 8.84], "La22": [0.71, 4.79, 11.11], "La23": [3.4, 2.8, 1.83], "La24": [7.31, 3.71, 1.19], "La25": [11.99, 7.3, 4.8], "La26": [2.93, 6.33, 7.58], "La27": [9.12, 5.72, 10.31], "La28": [10.98, 2.93, 1.85], "La29": [7.02, 1.03, 3.57], "La30": [3.44, -0.05, 5.24], "La31": [1.87, 1.81, 8.21], "La32": [3.19, 10.28, 8.99], "La33": [7.8, 8.74, 3.3], "La34": [9.36, 0.71, 7.9], "La35": [5.45, 5.25, 4.05], "La36": [9.36, 4.45, 4.96], "La37": [8.66, 9.44, 10.55], "La38": [0.07, 0.48, 10.92], "La39": [1.88, 3.38, 5.0], "La40": [3.7, 8.69, 3.12], "O41": [1.29, 7.78, 7.06], "O42": [9.64, 0.12, 10.1], "O43": [6.62, 1.69, 10.95], "O44": [0.68, 1.42, 6.04], "O45": [7.0, 8.5, 1.05], "O46": [8.78, 3.09, 10.68], "O47": [7.85, 4.75, 8.45], "O48": [10.32, 2.72, 6.73], "O49": [5.09, 5.92, 8.73], "O50": [0.65, 10.6, 4.66], "O51": [2.71, 0.61, 10.42], "O52": [10.71, 8.88, 6.57], "O53": [8.85, 2.06, 4.51], "O54": [3.42, 2.11, 6.47], "O55": [6.28, 10.62, 2.55], "O56": [11.52, 3.2, 4.21], "O57": [5.49, 9.63, 10.47], "O58": [7.5, 9.18, 5.56], "O59": [4.84, 6.54, 6.11], "O60": [4.14, 9.15, 0.79], "O61": [2.59, 5.08, 9.62], "O62": [9.22, 4.46, 2.61], "O63": [2.23, 7.07, 4.05], "O64": [4.69, 6.82, 11.15], "O65": [7.81, 10.96, 0.09], "O66": [1.83, 11.06, 7.26], "O67": [4.22, 9.64, 5.16], "O68": [-0.05, 6.1, 2.98], "O69": [11.06, 9.44, 10.42], "O70": [7.27, 1.94, 8.03], "O71": [8.5, 1.77, 1.54], "O72": [8.41, 5.88, 0.6], "O73": [2.38, 1.5, 3.67], "O74": [8.27, 10.13, 8.27], "O75": [9.85, 11.44, 5.93], "O76": [7.48, 5.72, 5.44], "O77": [6.91, 7.59, 7.59], "O78": [1.32, 3.99, 1.63], "O79": [6.42, 4.71, 10.98], "O80": [11.2, 5.35, 9.08], "O81": [2.66, 5.85, 12.44], "O82": [10.92, 1.37, 0.15], "O83": [5.02, 3.19, 9.2], "O84": [7.24, 7.44, 10.39], "O85": [5.66, 3.89, 6.37], "O86": [4.77, 9.0, 7.75], "O87": [11.01, 5.53, 6.2], "O88": [10.32, 7.76, 0.46], "O89": [5.79, 7.75, 3.93], "O90": [1.85, 9.72, 11.23], "O91": [11.32, 0.68, 3.07], "O92": [0.34, 10.52, 1.32], "O93": [1.78, 7.91, 1.48], "O94": [3.21, 4.65, 3.4], "O95": [5.77, 2.87, 2.82], "O96": [1.49, 4.3, 7.12], "O97": [9.46, 7.66, 8.78], "O98": [2.02, 0.97, 1.05], "O99": [0.25, 3.07, 9.37], "O100": [-0.05, 0.22, 8.43], "O101": [5.94, 5.64, 1.81], "O102": [0.79, 7.34, 10.96], "O103": [4.95, 0.15, 0.26], "O104": [3.96, 3.14, 11.55], "O105": [9.7, 7.32, 3.42], "O106": [10.92, 4.94, 0.22], "O107": [3.21, 7.97, 9.54], "O108": [2.75, 10.79, 2.68], "O109": [4.66, 0.71, 8.61], "O110": [5.71, 0.85, 5.55], "Cu111": [6.86, 0.04, 7.5]}}, "gap_in_hse06_ev": 5.45, "gap_in_r2scan_ev": 4.37, "levels": [{"charges": "+3/+2", "above_valence_edge_in_hse06_ev": 0.35, "below_conduction_edge_in_hse06_ev": 5.1, "above_valence_edge_in_r2scan_ev": 0.19}, {"charges": "+2/+1", "above_valence_edge_in_hse06_ev": 2.3, "below_conduction_edge_in_hse06_ev": 3.15, "above_valence_edge_in_r2scan_ev": 1.55}, {"charges": "+1/0", "above_valence_edge_in_hse06_ev": 5.27, "below_conduction_edge_in_hse06_ev": 0.18, "above_valence_edge_in_r2scan_ev": 4.45}, {"charges": "0/−1", "above_valence_edge_in_hse06_ev": 4.12, "below_conduction_edge_in_hse06_ev": 1.33, "above_valence_edge_in_r2scan_ev": 3.3}, {"charges": "+1/−1", "above_valence_edge_in_hse06_ev": 4.7, "below_conduction_edge_in_hse06_ev": 0.75, "above_valence_edge_in_r2scan_ev": 3.88}], "vertical_levels": [{"from_charge": "+3", "to_charge": "+2", "above_valence_edge_in_hse06_ev": 1.63, "below_conduction_edge_in_hse06_ev": 3.82}, {"from_charge": "+2", "to_charge": "+1", "above_valence_edge_in_hse06_ev": 3.81, "below_conduction_edge_in_hse06_ev": 1.64}, {"from_charge": "+1", "to_charge": "+2", "above_valence_edge_in_hse06_ev": 0.92, "below_conduction_edge_in_hse06_ev": 4.53}, {"from_charge": "0", "to_charge": "+1", "above_valence_edge_in_hse06_ev": 3.49, "below_conduction_edge_in_hse06_ev": 1.96}, {"from_charge": "−1", "to_charge": "0", "above_valence_edge_in_hse06_ev": 2.74, "below_conduction_edge_in_hse06_ev": 2.71}], "u_by_charge_in_hse06_ev": {"+2": 1.95, "+1": 2.97, "0": -1.15}, "states_in_hse06": [{"charge": "+3", "unpaired_electrons": 0, "carriers": "on or beside the defect", "lowest_of_the_charges_tried_at_fermi_levels": "below 0.35 eV", "formation_energy_in_r2scan_ev": -3.22, "correction_included_in_hse06_ev": 1.04, "bonds_of_the_added_Cu": "O at 1.80, O at 1.86, O at 1.88, O at 1.93 Å", "other_minima": [{"uncorrected_energy_over_this_in_hse06_ev": -0.32, "unpaired_electrons": 2, "carriers": "some trapped elsewhere in the film"}], "unpaired_electrons_tried_in_either_method": [0, 2], "starts": {"HSE06": 2, "r²SCAN": 15}, "largest_force_ev_per_angstrom": 0.045, "relaxed_positions_of_atoms_that_moved_over_0.15_angstrom": {"Hf1": [4.49, 4.77, 10.37], "Hf2": [-0.44, 4.57, 7.71], "Hf4": [8.86, 1.11, 11.59], "Hf5": [6.66, 6.86, 0.4], "Hf12": [2.84, 10.81, 0.89], "Hf13": [8.64, 8.95, 7.28], "Hf14": [7.18, 3.01, 9.5], "La31": [1.76, 1.99, 8.25], "La33": [7.91, 8.82, 3.39], "La34": [9.77, 1.0, 8.18], "La37": [8.75, 9.37, 10.8], "La38": [0.23, 0.36, 11.05], "La40": [3.7, 8.57, 3.26], "O42": [9.83, -0.12, 10.23], "O45": [7.2, 8.56, 1.16], "O46": [9.0, 2.62, 10.12], "O47": [7.85, 4.57, 8.32], "O48": [10.26, 2.85, 6.64], "O51": [2.82, 0.78, 10.05], "O52": [10.62, 9.01, 6.66], "O57": [5.73, 9.54, 10.67], "O60": [4.28, 9.06, 0.93], "O61": [2.69, 4.91, 9.61], "O65": [7.91, 10.98, 0.2], "O67": [4.1, 9.51, 5.38], "O68": [-0.05, 6.14, 2.81], "O69": [11.2, 9.4, 10.45], "O70": [7.2, 1.39, 8.05], "O71": [8.64, 1.94, 1.4], "O74": [7.92, 10.48, 8.29], "O75": [9.82, 11.58, 6.1], "O79": [6.6, 4.47, 10.82], "O80": [11.11, 5.47, 9.02], "O83": [5.04, 2.98, 9.11], "O86": [5.33, 9.63, 7.98], "O87": [10.94, 5.64, 6.09], "O90": [2.0, 9.74, 11.26], "O97": [9.35, 7.91, 8.86], "O98": [2.19, 0.85, 1.01], "O99": [0.06, 3.2, 9.24], "O102": [0.92, 7.36, 10.89], "O104": [4.2, 3.1, 11.62], "O106": [10.8, 4.91, 0.08], "O107": [3.47, 8.03, 9.45], "O108": [2.77, 10.68, 2.9], "O109": [5.02, 0.37, 8.59], "Cu111": [6.59, -0.43, 8.23]}}, {"charge": "+2", "unpaired_electrons": 1, "carriers": "on or beside the defect", "lowest_of_the_charges_tried_at_fermi_levels": "above 0.35 eV and below 2.30 eV", "formation_energy_in_r2scan_ev": -3.03, "correction_included_in_hse06_ev": 0.56, "bonds_of_the_added_Cu": "O at 1.91, O at 1.93, O at 2.06, O at 2.20 Å", "atoms_with_most_spin": [{"atom": "Cu111", "spin": 0.73}], "unpaired_electrons_tried_in_either_method": [1], "starts": {"HSE06": 1, "r²SCAN": 11}, "largest_force_ev_per_angstrom": 0.032, "relaxed_positions_of_atoms_that_moved_over_0.15_angstrom": {"Hf2": [-0.42, 4.56, 7.71], "Hf12": [2.84, 10.84, 0.87], "Hf13": [8.66, 8.89, 7.27], "Hf14": [7.2, 3.05, 9.49], "La31": [1.78, 1.97, 8.25], "La34": [9.72, 0.99, 8.15], "La37": [8.75, 9.4, 10.72], "La38": [0.23, 0.38, 11.04], "La40": [3.71, 8.58, 3.24], "O42": [9.83, -0.07, 10.22], "O45": [7.15, 8.55, 1.12], "O46": [9.0, 2.68, 10.16], "O47": [7.86, 4.64, 8.34], "O48": [10.28, 2.84, 6.64], "O51": [2.77, 0.81, 10.13], "O52": [10.64, 8.99, 6.65], "O57": [5.66, 9.58, 10.6], "O60": [4.25, 9.08, 0.91], "O61": [2.68, 4.93, 9.61], "O67": [4.12, 9.54, 5.31], "O68": [-0.05, 6.13, 2.83], "O70": [7.25, 1.57, 8.02], "O71": [8.64, 1.92, 1.42], "O74": [8.0, 10.37, 8.34], "O75": [9.83, 11.58, 6.09], "O79": [6.58, 4.55, 10.84], "O80": [11.15, 5.47, 9.01], "O83": [5.04, 3.03, 9.12], "O86": [5.2, 9.46, 7.9], "O87": [10.94, 5.63, 6.08], "O97": [9.4, 7.85, 8.85], "O98": [2.17, 0.87, 1.04], "O99": [0.08, 3.2, 9.24], "O104": [4.18, 3.12, 11.61], "O106": [10.82, 4.92, 0.09], "O107": [3.4, 8.02, 9.48], "O108": [2.77, 10.69, 2.87], "O109": [5.0, 0.42, 8.67], "Cu111": [6.62, -0.52, 8.3]}}, {"charge": "+1", "unpaired_electrons": 0, "carriers": "on or beside the defect", "lowest_of_the_charges_tried_at_fermi_levels": "above 2.30 eV and below 4.70 eV", "formation_energy_in_r2scan_ev": -1.49, "correction_included_in_hse06_ev": 0.21, "bonds_of_the_added_Cu": "O at 1.91, O at 1.94 Å", "unpaired_electrons_tried_in_either_method": [0, 2], "starts": {"HSE06": 1, "r²SCAN": 11}, "largest_force_ev_per_angstrom": 0.03, "relaxed_positions_of_atoms_that_moved_over_0.15_angstrom": {"Hf2": [-0.4, 4.55, 7.73], "Hf12": [2.83, 10.88, 0.84], "Hf13": [8.65, 8.83, 7.25], "La31": [1.79, 1.95, 8.25], "La34": [9.6, 0.94, 8.09], "La38": [0.19, 0.42, 11.02], "O42": [9.79, -0.01, 10.18], "O46": [8.97, 2.81, 10.26], "O51": [2.78, 0.81, 10.13], "O71": [8.61, 1.87, 1.45], "O74": [8.06, 10.29, 8.35], "O75": [9.84, 11.56, 6.07], "O80": [11.17, 5.48, 9.01], "O87": [10.93, 5.6, 6.09], "O97": [9.43, 7.82, 8.84], "O98": [2.15, 0.89, 1.03], "O99": [0.12, 3.21, 9.27], "O104": [4.14, 3.13, 11.61], "O108": [2.76, 10.7, 2.84], "O109": [5.1, 0.46, 8.69], "Cu111": [6.71, -0.6, 8.54]}}, {"charge": "0", "unpaired_electrons": 1, "carriers": "on or beside the defect", "formation_energy_in_r2scan_ev": 2.97, "bonds_of_the_added_Cu": "O at 2.11, O at 2.18, Hf at 3.13 Å", "atoms_with_most_spin": [{"atom": "Cu111", "spin": 0.39}, {"atom": "Hf9", "spin": 0.12, "from_the_added_atom_angstrom": 3.1, "bonds": "O at 1.99, O at 2.08, O at 2.11, O at 2.12, O at 2.17, O at 2.24, Cu at 3.13 Å"}], "other_minima": [{"uncorrected_energy_over_this_in_hse06_ev": -0.28, "unpaired_electrons": 1, "carriers": "some trapped elsewhere in the film"}], "unpaired_electrons_tried_in_either_method": [1], "starts": {"HSE06": 2, "r²SCAN": 13}, "largest_force_ev_per_angstrom": 0.026, "relaxed_positions_of_atoms_that_moved_over_0.15_angstrom": {"Hf12": [2.8, 10.91, 0.81], "La34": [9.55, 0.87, 8.02], "O46": [8.88, 2.98, 10.48], "O51": [2.73, 0.77, 10.18], "O74": [8.17, 10.28, 8.3], "O86": [4.45, 8.58, 7.73], "O99": [0.15, 3.18, 9.3], "O107": [3.09, 7.96, 9.63], "O109": [5.0, 0.53, 8.67], "Cu111": [6.53, -0.84, 7.96]}}, {"charge": "−1", "unpaired_electrons": 0, "carriers": "on or beside the defect", "lowest_of_the_charges_tried_at_fermi_levels": "above 4.70 eV", "formation_energy_in_r2scan_ev": 6.27, "correction_included_in_hse06_ev": -0.11, "bonds_of_the_added_Cu": "O at 2.38, Hf at 2.85, Hf at 3.07, La at 3.08 Å", "unpaired_electrons_tried_in_either_method": [0], "starts": {"HSE06": 1, "r²SCAN": 18}, "largest_force_ev_per_angstrom": 0.008, "relaxed_positions_of_atoms_that_moved_over_0.15_angstrom": {"Hf16": [0.15, 8.8, 0.46], "Hf19": [5.65, 7.87, 9.34], "La21": [0.02, 8.11, 8.96], "La32": [3.44, 10.29, 8.85], "O41": [1.19, 7.66, 7.03], "O51": [2.76, 0.53, 10.57], "O58": [7.61, 9.03, 5.54], "O64": [4.66, 6.96, 11.06], "O69": [11.03, 9.52, 10.59], "O83": [4.98, 3.27, 9.31], "O86": [4.48, 8.46, 7.76], "O88": [10.24, 7.63, 0.37], "O90": [1.64, 9.75, 11.49], "O92": [-0.06, 10.28, 1.75], "O98": [1.85, 0.8, 1.08], "O102": [0.64, 7.29, 11.13], "O104": [3.79, 3.17, 11.57], "O107": [2.64, 8.12, 9.56], "O109": [4.46, 0.93, 8.67], "O110": [5.63, 1.06, 5.29], "Cu111": [6.54, -0.88, 7.47]}}]}